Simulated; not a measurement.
{"formula": "CaMg2F6", "space_group": "C2/m", "property": "Seebeck coefficient against doping and temperature", "of": {"carriers": "electrons"}, "method": {"name": "Boltzmann equation at a constant relaxation time, on HSE06's bands with spin–orbit coupling, as our own script fitted them to its levels and r²SCAN's", "program": "The DFT code and BoltzTraP2 26.3.1", "known_error": "In our only tests with gaps over 1 eV in r²SCAN, on three oxides and TiCoSb, whose gaps reach 2.2 eV, it fell short of all 14 measured coefficients, typically by a third."}, "notes": ["BoltzTraP2 interpolated the bands from 157 k-points that symmetry leaves distinct, and misses further points near the edges by about 1 meV.", "Each mass is that of one parabolic band with as many electrons and the same conductivity or Seebeck coefficient.", "The values without an axis are for grains of all orientations side by side. In so low a symmetry the axes are the conductivity's principal ones, which are found anew at each doping and temperature.", "While one sign of carrier conducts, the coefficient depends on how the relaxation time changes with energy, and not on its length. The second set of values has scattering in proportion to the density of states, which in doped crystals missed measurements by more, nearly always falling short, and sometimes had the wrong sign.", "The highest power factor is sought among the dopings of 10¹⁷ to 10²¹ per cm³ that give the coefficient the carriers' own sign, and leave the Fermi level within 0.5 eV of the gap.", "Doping only moves the Fermi level in the static crystal's bands, which is crude at 10²¹ per cm³. Phonon drag and polarons are left out, and whether the crystal can be so doped or so heated isn't calculated.", "The remaining notes are on the crystal's structure and ground state.", "The gap of a halide in r²SCAN is typically 25 to 35% too narrow, by our tests."], "caution": "Some of these results are doubtful; see the notes after them.", "values": {"net_doping_per_cm3": [1e+18, 1e+19, 1e+20, 1e+21], "seebeck_coefficient_microvolt_per_K": {"300 K": [-424, -231, -78, null], "600 K": [-513, -317, -139, null], "900 K": [-566, -369, -182, null]}, "seebeck_coefficient_with_scattering_by_density_of_states_microvolt_per_K": {"300 K": [-375, -188, -53, null], "600 K": [-466, -272, -102, null], "900 K": [-519, -322, -141, null]}, "seebeck_coefficient_by_axis_microvolt_per_K": {"best conducting": {"300 K": [-424, -231, -78, null], "600 K": [-514, -318, -139, null], "900 K": [-567, -370, -183, null]}, "second": {"300 K": [-423, -231, -78, null], "600 K": [-513, -317, -138, null], "900 K": [-566, -369, -182, null]}, "third": {"300 K": [-424, -231, -78, null], "600 K": [-513, -317, -138, null], "900 K": [-566, -369, -182, null]}}, "conductivity_over_relaxation_time_1e18_per_ohm_m_s": {"300 K": [0.048, 0.48, 4.7, null], "600 K": [0.047, 0.47, 4.6, null], "900 K": [0.046, 0.46, 4.6, null]}, "conductivity_over_relaxation_time_by_axis_1e18_per_ohm_m_s": {"best conducting": {"300 K": [0.05, 0.49, 4.8, null], "600 K": [0.049, 0.49, 4.8, null], "900 K": [0.048, 0.48, 4.7, null]}, "second": {"300 K": [0.047, 0.47, 4.6, null], "600 K": [0.047, 0.46, 4.6, null], "900 K": [0.046, 0.46, 4.5, null]}, "third": {"300 K": [0.047, 0.47, 4.6, null], "600 K": [0.046, 0.46, 4.6, null], "900 K": [0.046, 0.46, 4.5, null]}}, "fermi_level_above_the_conduction_band_bottom_eV": {"300 K": [-0.06, 0.0, 0.13, null], "600 K": [-0.18, -0.05, 0.11, null], "900 K": [-0.32, -0.13, 0.08, null]}, "conductivity_mass_in_electron_masses": {"300 K": [0.59, 0.59, 0.6, null], "600 K": [0.6, 0.6, 0.61, null], "900 K": [0.61, 0.61, 0.62, null]}, "seebeck_mass_in_electron_masses": {"300 K": [0.58, 0.58, 0.59, null], "600 K": [0.58, 0.58, 0.59, null], "900 K": [0.59, 0.59, 0.59, null]}, "highest_power_factor_over_relaxation_time_1e10_W_per_m_K2_s": {"300 K": 3.2, "600 K": 8.9, "900 K": 16}, "doping_at_that_power_factor_per_cm3": {"300 K": 4e+19, "600 K": 1e+20, "900 K": 2e+20}, "seebeck_coefficient_at_that_power_factor_microvolt_per_K": {"300 K": -130, "600 K": -131, "900 K": -134}, "gap_of_these_bands_eV": 9.35}, "structure": {"cell": {"a": 9.929, "b": 3.816, "c": 7.023, "beta": 118.04}, "sites": [["Ca", "2a", 0, 0, 0], ["Mg", "4i", 0.1732, 0, 0.5976], ["F", "4i", 0.0158, 0, 0.69], ["F", "4i", 0.2926, 0, 0.4208], ["F", "4i", 0.3482, 0, 0.8833]], "relaxed_in": "r²SCAN", "starting_structure": "a calculated one from the Alexandria database"}, "ground_state": {"method": "r²SCAN", "program": "dft", "energy_above_hull_meV_per_atom": 41, "magnetic_order": "none"}, "notes_on_the_results": {"notes": ["The bands are r²SCAN's, corrected by a fit to HSE06's own levels at 59 k-points. Near the edges the fit misses a point that is left out of it by about 1 meV, on average.", "The bands have a gap of 9.35 eV, against a gap of 7.96 eV in r²SCAN with spin–orbit coupling.", "Within 0.3 eV of their bottom, the conduction bands have minima at Γ (one valley).", "A null Seebeck coefficient at one doping is where the Fermi level would lie over 0.5 eV beyond the gap, which wasn't calculated."]}, "run_times": {"this_property": ["r²SCAN+SOC single point with band energies, 4 runs (9 atoms, 100 k-points): from 9 s (bands at 18 k-points) to 15 s (bands at 104 k-points) on 16 vCPUs (AMD EPYC), summing to 48 s.", "Gaussian-process model of a hybrid's correction to the bands, 3 runs: 1 to 2 s each on 4 vCPUs, summing to 5 s.", "HSE06+SOC single point with band energies, 2 runs (9 atoms, 50 k-points, light settings): 31 s (bands at 18 k-points) and 44 s (bands at 23 k-points) on 16 vCPUs (AMD EPYC).", "BoltzTraP2, band interpolation and Boltzmann transport (9 atoms, 12 bands, 157 irreducible k-points): 9 s on 4 vCPUs (AMD EPYC).", "BoltzTraP2, band interpolation and search for valleys (9 atoms, 12 bands, 157 irreducible k-points): 5 s on 4 vCPUs (AMD EPYC).", "Together these used 34 vCPU-minutes."]}}